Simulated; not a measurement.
{"formula": "La2FeGeO6", "space_group": "P-1", "property": "refractive index and optical absorption", "method": {"name": "r²SCAN+U by independent particles, moved to HSE06's gap, without excitons, local fields, phonons or spin–orbit coupling", "program": "dft", "known_error": "We have no test on magnets, and in our tests on 54 other crystals with direct gaps over 1.2 eV, it missed the refractive index measured below the gap by 3% on average."}, "notes": ["In a magnet one shift for all transitions is crude, and those within an ion's own shell, which colour many such crystals, are missing. r²SCAN+U misplaces the f levels of La, so the transitions from or to them are unreliable.", "The onsets share the error of HSE06's gap. In our tests on 44 magnetic insulators of 3d metals, HSE06 missed the measured gap, mostly an edge of absorption, by 0.7 eV on average, and was usually too wide.", "The remaining notes are on the crystal's structure and ground state.", "In our tests on oxides, the gap in r²SCAN with a U missed measured ones by 0.5 eV on average, and was about as often too wide as too narrow.", "r²SCAN+U can choose the wrong magnetic order, or give one to a crystal that really has none.", "With a U, an order of the d orbitals can distort a crystal far more than it really does."], "caution": "The crystal's structure or ground state is in some doubt; see the notes after the results.", "structure": {"cell": {"a": 5.465, "b": 5.482, "c": 5.528, "alpha": 61.04, "beta": 61.32, "gamma": 62.14}, "sites": [["La", "2i", 0.2471, 0.254, 0.2508], ["Fe", "1a", 0, 0, 0], ["Ge", "1h", 0.5, 0.5, 0.5], ["O", "2i", 0.1965, 0.3205, 0.7311], ["O", "2i", 0.2572, 0.8053, 0.6619], ["O", "2i", 0.3405, 0.7145, 0.1913]], "relaxed_in": "r²SCAN+U (U = 2.5 eV on Fe)", "starting_structure": "a calculated one from the Alexandria database"}, "values": {"refractive_index_at_long_wavelengths": 2.1, "electronic_permittivity": 4.42, "refractive_index_at_589_nm": 2.15, "refractive_index_at_589_nm_by_polarisation": {"at 25° from c": 2.12, "at 57° from b": 2.15, "at 60° from b": 2.17}, "birefringence_at_long_wavelengths": 0.051, "birefringence_at_589_nm": 0.053, "abbe_number": 34, "onset_of_direct_absorption_at_1_per_μm_eV": 4.1, "onset_above_band_gap_eV": 0.53, "onset_of_direct_absorption_at_10_per_μm_eV": 5.16, "direct_absorption_at_589_nm_per_μm": 0, "efficiency_of_an_ideal_solar_cell_0.5_μm_thick_by_direct_absorption_percent": 0.1}, "ground_state": {"method": "r²SCAN+U", "program": "dft", "energy_above_hull_meV_per_atom": 8, "magnetic_order": "antiferromagnetic"}, "notes_on_the_results": {"notes": ["Every transition is moved up by 0.77 eV, which makes the least direct gap 3.70 eV, as in HSE06. The band gap in HSE06 is 3.57 eV, and without phonons nothing is absorbed between the two.", "The transition across r²SCAN+U's least direct gap is forbidden or nearly so: its Kane energy 2|p|²/m is under 0.01 eV. The first transition at that point whose mean Kane energy is 1 eV or more lies 2.75 eV higher.", "Direct absorption that is under 1 per μm, but can still matter in a thick piece, begins at the least direct gap of 3.70 eV.", "Some polarisation reaches 1 per μm at 4.09 eV, and at 4.24 eV all of them do, a spread of 0.15 eV. The first polarisation lies at 26° from c and the last at 51° from b, 89° apart.", "Up to 11 eV, the mean ε₂, smoothed by 0.1 eV, has peaks of 0.52 at 4.3 eV, 1.3 at 5.5 eV and 6.3 at 9.9 eV.", "The remaining notes are on the crystal's structure and ground state.", "The crystal's relaxation began in space group R-3 with 10 atoms in the primitive cell, and didn't keep that symmetry.", "The lowest calculated mixture of competing phases rests on the fitted energy of Fe, with which that metal's compounds are usually off by 0.1 eV for each of its atoms, and seldom by over 0.3. Alloys and other metal-rich compounds of Fe are left out in r²SCAN+U, and one of them might lower the mixture."]}, "run_times": {"this_property": ["HSE06 single point with band energies (20 atoms, 36 k-points, bands at 9 k-points, spin-polarised): 89 s on 16 vCPUs (AMD EPYC).", "r²SCAN+U single point with independent-particle optics (20 atoms, 196 k-points, 201 bands, k·p interpolation between the k-points, spin-polarised): 2.1 min on 16 vCPUs (AMD EPYC).", "r²SCAN+U single point with independent-particle optics (20 atoms, 196 k-points, 1 k-point for the optics, 89 empty bands, spin-polarised): 4.1 min on 16 vCPUs (Intel Xeon).", "Together these used 2.0 vCPU-hours."]}}